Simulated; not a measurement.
{"formula": "K2MnIn2O6", "space_group": "C2/m", "property": "electric field gradients and quadrupole couplings", "method": {"name": "r²SCAN+U (U = 1.7 eV on Mn)", "program": "dft", "known_error": "In our tests on 74 crystals, none a known magnet or with a U, 83 quadrupole couplings lay typically 10% from the measured ones, but small ones can be far off, and in four salts with nearly degenerate d orbitals Fe's Mössbauer splittings were mostly 1.6 to 3 times too large."}, "notes": ["The gradients are for atoms at rest. Vzz is the tensor's principal value of largest size. A coupling is the size of eQVzz/h, for the isotope's tabulated quadrupole moment Q (Stone, IAEA, INDC(NDS)-0833, 2021). A site's number counts its element's sites in the structure's order.", "Spin–orbit coupling is left out, which can move the gradients at and beside In. In our tests it moved some heavy elements' by next to nothing, and Bi's in Bi₂Se₃ by over half.", "The gradients are those of the magnetic state, whose order, uneven filling of the orbitals or slight distortion can give a site a gradient or an asymmetry that the structure's symmetry forbids. Where it makes a site's atoms differ, the largest is given. An NQR line leaves out the hyperfine field of that order, which would split it.", "The remaining notes are on the crystal's structure and ground state.", "In our tests on oxides, the gap in r²SCAN with a U missed measured ones by 0.5 eV on average, and was about as often too wide as too narrow.", "r²SCAN+U can choose the wrong magnetic order, or give one to a crystal that really has none."], "caution": "Some of these results are doubtful; see the notes after them.", "structure": {"cell": {"a": 5.483, "b": 9.397, "c": 6.471, "beta": 106.35}, "sites": [["K", "4g", 0, 0.1679, 0], ["Mn", "2c", 0, 0, 0.5], ["In", "4h", 0, 0.3348, 0.5], ["O", "4i", 0.2407, 0, 0.3298], ["O", "8j", 0.2065, 0.1516, 0.6712]], "relaxed_in": "r²SCAN+U (U = 1.7 eV on Mn)", "starting_structure": "a calculated one from the Alexandria database"}, "values": {"sites": {"K": {"Vzz_1e21_V_per_m2": -4.94, "asymmetry": 0.07, "isotope": "39K", "quadrupole_coupling_size_MHz": 7.21, "highest_NQR_line_MHz": 3.61}, "Mn": {"Vzz_1e21_V_per_m2": 0.88, "asymmetry": 0.91, "isotope": "55Mn", "quadrupole_coupling_size_MHz": 6.99, "highest_NQR_line_MHz": 1.88}, "In": {"Vzz_1e21_V_per_m2": 8.51, "asymmetry": 0.03, "Vzz_axis": "at 63° to its shortest bond (to O)", "isotope": "115In", "quadrupole_coupling_size_MHz": 159, "highest_NQR_line_MHz": 26.5}, "O1": {"Vzz_1e21_V_per_m2": 5.15, "asymmetry": 0.5, "isotope": "17O", "quadrupole_coupling_size_MHz": 3.18, "highest_NQR_line_MHz": 0.915}, "O2": {"Vzz_1e21_V_per_m2": 5.21, "asymmetry": 0.65, "isotope": "17O", "quadrupole_coupling_size_MHz": 3.22, "highest_NQR_line_MHz": 0.904}}}, "ground_state": {"method": "r²SCAN+U", "program": "dft", "energy_above_hull_meV_per_atom": 25, "magnetic_order": "antiferromagnetic"}, "notes_on_the_results": {"notes": ["By Löwdin's projections, In's p orbital along the axis of Vzz holds 0.40 electrons, and the two across it 0.42 each on average. These counts move charge from anions to cations, so they compare only between sites with like neighbours, and to about 0.03 electron. In our tests an imbalance of under 0.2 electron followed the gradient poorly.", "Where the asymmetry is near 1, Vzz's sign and axis say little."]}, "run_times": {"this_property": ["r²SCAN+U single point with electric field gradients (22 atoms, 120 k-points, spin-polarised): 27 s on 16 vCPUs (Intel Xeon).", "r²SCAN+U single point (22 atoms, 120 k-points, spin-polarised): 34 s on 16 vCPUs (Intel Xeon).", "Together these used 16 vCPU-minutes."]}}